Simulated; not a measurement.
{"material": "TaPt₃ on AlGaAs₂(110)", "family": "metallic compounds on III–V and II–VI semiconductors", "design": {"semiconductor": "AlGaAs2", "face": "(110)", "contact": "TaPt3"}, "name": "TaPt₃ on AlGaAs₂(110)", "semiconductor": "AlGaAs2", "semiconductor_face": "(110)", "contact": "TaPt3", "contact_structure": "relaxed from COD 1523695", "contact_space_group": "P2_1/m", "spin": "none, so any magnetic order is left out", "terminating_element": null, "segregated_element": null, "method": "Periodic cells of alternating semiconductor and contact, each with two interfaces and its own orientation of the contact, which takes the strain. The learned potential PET-MAD chose each cell's endings and arrangement. Our DFT code then relaxed all but the semiconductor's middle in r²SCAN (PAW, 480 eV). A barrier joins r²SCAN's Fermi level to the bulk's HSE06 band edges through the electrostatic potential in that middle, with spin–orbit coupling in the valence edge. It and the interface energy are means of the cell's two interfaces. The interface energy is against the bulk semiconductor and the strained contact, whose strain energy is the learned potential's, at the chemical potentials given, which are in the middle of any range that is left free, and against the pure element for any added atoms. That with no reservoir has each cell at the potentials that favour it least, of those that the two crystals allow with the difference between the two mixed elements held as given. A relaxation has settled once its forces are under 0.12 eV/Å and the next step promises under 0.03 eV, or once they are under 0.35 eV/Å and two steps have gained under 0.03 eV.", "check_against_measurements": {"summary": "This method failed its comparison with measurements on such contacts. Against 47 published barriers of cleanly laid contacts on III–V crystals, nearly all pure metals and two on an antimony-covered face, it was 0.30 eV off (root mean square), and 0.19 eV too low on average. The difference between two contacts on one crystal was 0.22 eV off, which is worse than the 0.17 eV of predicting none, though the difference between two semiconductors under one metal did beat that. These compounds, the ordered alloys and interface energies are unchecked. So these values are this method's, and aren't known to be a real contact's.", "properties": {}}, "notes": ["arsenic's chemical potential is against its layers as r²SCAN relaxed them, which lie much further apart than in grey arsenic", "every interface is clean and at 0 K; the search lets the outer 3 to 4 Å of each crystal mix, which for a reactive metal can take up most or all of the contact, as that may be only 11 Å thick", "the search is short and can miss the lowest arrangement, and the barriers have no image lowering or band bending", "the k-mesh is shifted to leave out the zone's centre, so states at a band's very edge aren't sampled; a negative barrier means that the Fermi level lies in the band, and its size is rough", "VASP supplied the band edges' small steps from the k-mesh to the true extrema, and the spin–orbit shift", "the two mixed elements' chemical potentials differ as the energies of formation of AlAs and GaAs do, or as nearly as the contact allows", "AlGaAs₂ is an ordered crystal, which stands for the alloy with equal parts", "a parent compound's calculated gap is 0.2 to 0.4 eV too narrow, so this crystal's is probably narrower than the real alloy's"], "caution": "Some of these results are doubtful; see the notes after them.", "electron_barrier_eV": 0.85, "hole_barrier_eV": 0.88, "hse06_band_gap_eV": 1.74, "interface_energy_J_per_m2": 0.93, "interface_energy_with_no_reservoir_J_per_m2": 1.19, "values_are": "means over the cells", "cells_without_a_result": 0, "barrier_standard_error_eV": 0.1, "barrier_standard_error_is": "from the 0.14 eV by which such a contact's cells usually scatter", "chemical_potentials_against_the_elements_eV": {"Al": -0.79, "Ga": -0.45, "As": -0.45, "Ta": -1.54, "Pt": -0.51}, "cells": [{"contact_face": "(010)", "contact_strains_percent": [1.4, 0.1], "area_angstrom2": 91.0, "formula": "Al31As52Ga24Pt56Ta16", "electron_barrier_eV": 0.93, "hole_barrier_eV": 0.81, "interface_energy_J_per_m2": 0.81, "k_mesh": [4, 4, 1], "largest_force_eV_per_angstrom": 0.06, "relaxation_settled": true, "thickest_mixed_layer_angstrom": 1.5, "contact_atoms": 72, "contact_atoms_over_3.6_angstrom_from_the_semiconductors": 39, "structure_from_the_learned_potential": {"lattice_angstrom": [[8.029, 5.667, 0.0], [-8.029, 5.667, 0.0], [-3.636, -2.68, 38.879]], "species": ["Pt", "Pt", "Pt", "Pt", "Pt", "Pt", "Pt", "Pt", "Ta", "Ta", "Ta", "Pt", "Pt", "Ta", "Pt", "Pt", "Al", "Al", "Pt", "Pt", "Pt", "Pt", "Pt", "Pt", "Pt", "Al", "Pt", "Al", "Al", "As", "Al", "As", "As", "As", "As", "As", "Ga", "Ga", "As", "As", "Ga", "Ga", "Al", "Al", "Al", "As", "Al", "As", "As", "As", "Ga", "As", "Ga", "As", "Ga", "As", "Ga", "As", "Al", "Al", "Al", "Al", "As", "As", "As", "As", "Ga", "As", "Ga", "As", "Ga", "As", "Ga", "As", "Al", "Al", "Al", "Al", "As", "As", "As", "As", "Ga", "As", "Ga", "As", "Ga", "As", "Ga", "As", "Al", "Al", "Al", "Al", "As", "As", "As", "As", "Ga", "As", "Ga", "As", "Ga", "As", "Ga", "As", "As", "As", "As", "As", "Al", "Al", "Al", "Al", "Ga", "Ga", "Ga", "Ga", "As", "As", "As", "As", "As", "As", "Al", "As", "As", "Al", "Al", "Al", "Al", "Pt", "Pt", "Pt", "Pt", "Pt", "Pt", "Pt", "Pt", "Pt", "Ta", "Ta", "Pt", "Pt", "Ta", "Pt", "Ta", "Pt", "Pt", "Pt", "Pt", "Pt", "Pt", "Pt", "Pt", "Pt", "Pt", "Pt", "Pt", "Ta", "Ta", "Ta", "Ta", "Pt", "Pt", "Pt", "Pt", "Pt", "Pt", "Pt", "Pt", "Pt", "Pt", "Ta", "Ta", "Pt", "Pt", "Ta", "Ta"], "cartesian_positions_angstrom": [[-6.94, 6.512, -16.694], [3.797, 8.373, -16.664], [-0.223, 5.555, -16.664], [2.44, 4.589, -16.664], [-2.95, 9.305, -16.654], [-0.295, 8.326, -16.659], [-1.594, 1.729, -16.633], [-4.249, 5.523, -16.539], [1.662, 9.731, -15.432], [4.339, 6.0, -15.408], [0.505, 3.272, -15.331], [-0.944, 10.675, -15.31], [1.797, 6.994, -15.306], [-2.202, 6.913, -15.292], [-4.916, 7.906, -15.22], [-2.085, 4.063, -15.163], [-1.394, 1.535, -14.092], [-4.624, 5.727, -13.992], [-7.004, 6.498, -13.958], [-2.841, 9.204, -13.9], [3.604, 8.593, -13.884], [-0.155, 8.444, -13.812], [2.436, 4.609, -13.794], [-0.207, 5.606, -13.784], [4.743, 6.198, -12.843], [1.814, 6.987, -12.761], [-2.834, 5.154, -12.566], [1.517, 2.627, -12.363], [-1.912, 7.471, -12.349], [0.668, 10.314, -12.347], [-2.543, 2.718, -11.909], [3.894, 3.928, -11.887], [-0.439, 4.178, -11.813], [-4.968, 3.9, -11.658], [1.92, 6.965, -10.184], [-6.014, 7.197, -10.135], [-3.916, 5.833, -10.164], [0.068, 11.36, -10.085], [5.974, 7.003, -9.959], [-1.907, 7.214, -9.922], [3.953, 5.609, -9.968], [-0.072, 5.594, -9.845], [2.026, 8.463, -8.125], [2.006, 2.794, -8.038], [-2.078, 2.845, -7.997], [-4.036, 4.299, -8.126], [-1.976, 8.595, -7.949], [0.048, 9.933, -8.072], [3.99, 4.214, -7.973], [-0.019, 4.153, -7.925], [-4.015, 5.667, -6.022], [2.007, 7.089, -6.022], [8.029, 5.667, -6.022], [-2.007, 7.089, -6.022], [0.0, 5.667, -6.022], [-2.007, 1.422, -6.022], [4.015, 5.667, -6.022], [2.007, 1.422, -6.022], [2.007, 8.5, -4.015], [-2.007, 8.5, -4.015], [-2.007, 2.833, -4.015], [2.007, 2.833, -4.015], [-4.015, 4.245, -4.015], [0.0, 9.911, -4.015], [0.0, 4.245, -4.015], [4.015, 4.245, -4.015], [-4.015, 5.667, -2.007], [2.007, 7.089, -2.007], [8.029, 5.667, -2.007], [-2.007, 7.089, -2.007], [0.0, 5.667, -2.007], [-2.007, 1.422, -2.007], [4.015, 5.667, -2.007], [2.007, 1.422, -2.007], [2.007, 8.5, 0.0], [-2.007, 8.5, 0.0], [-2.007, 2.833, 0.0], [2.007, 2.833, 0.0], [-4.015, 4.245, 0.0], [0.0, 9.911, 0.0], [0.0, 4.245, 0.0], [4.015, 4.245, 0.0], [-4.015, 5.667, 2.007], [2.007, 7.089, 2.007], [8.029, 5.667, 2.007], [-2.007, 7.089, 2.007], [0.0, 5.667, 2.007], [-2.007, 1.422, 2.007], [4.015, 5.667, 2.007], [2.007, 1.422, 2.007], [2.007, 8.5, 4.015], [-2.007, 8.5, 4.015], [-2.007, 2.833, 4.015], [2.007, 2.833, 4.015], [-4.015, 4.245, 4.015], [0.0, 9.911, 4.015], [0.0, 4.245, 4.015], [4.015, 4.245, 4.015], [-4.015, 5.667, 6.022], [2.007, 7.089, 6.022], [8.029, 5.667, 6.022], [-2.007, 7.089, 6.022], [0.0, 5.667, 6.022], [-2.007, 1.422, 6.022], [4.015, 5.667, 6.022], [2.007, 1.422, 6.022], [-0.006, 4.202, 7.943], [4.023, 4.217, 7.983], [-4.034, 4.239, 8.025], [-0.005, 9.908, 8.093], [-2.023, 2.836, 7.995], [2.011, 2.83, 8.019], [1.994, 8.496, 8.065], [-2.006, 8.473, 8.113], [-0.024, 5.686, 9.833], [3.999, 5.67, 9.938], [-4.058, 5.763, 9.934], [0.11, 11.388, 10.065], [6.029, 7.06, 9.988], [1.984, 7.062, 10.09], [-6.012, 7.252, 10.115], [-2.005, 7.074, 10.191], [4.102, 3.942, 11.761], [-0.152, 4.373, 11.844], [-2.06, 2.892, 11.927], [-4.665, 4.502, 12.044], [0.814, 10.437, 12.37], [1.686, 2.816, 12.38], [1.922, 7.402, 12.562], [-1.896, 7.186, 12.749], [4.949, 6.074, 12.884], [4.114, 8.365, 13.606], [0.09, 8.568, 13.805], [2.813, 4.667, 13.834], [0.179, 5.748, 13.836], [-2.551, 9.461, 13.87], [-3.82, 5.758, 13.89], [-6.608, 6.609, 13.906], [-1.203, 1.803, 13.947], [0.762, 3.333, 15.193], [-1.848, 4.28, 15.281], [-4.536, 8.019, 15.291], [-1.902, 7.048, 15.293], [2.112, 9.867, 15.282], [-0.503, 10.832, 15.334], [4.763, 6.2, 15.359], [2.125, 7.126, 15.386], [4.184, 8.545, 16.589], [0.154, 5.676, 16.612], [2.787, 4.718, 16.63], [-2.555, 9.48, 16.638], [0.098, 8.495, 16.672], [-6.566, 6.642, 16.67], [-3.905, 5.676, 16.67], [-1.185, 1.888, 16.7], [2.184, 7.155, 18.068], [-1.834, 4.315, 18.019], [-0.523, 10.842, 18.048], [-4.546, 8.024, 18.019], [0.774, 3.328, 17.99], [4.783, 6.168, 18.062], [-1.884, 7.079, 18.029], [2.139, 9.914, 18.006], [0.109, 8.508, 19.453], [-3.914, 5.678, 19.43], [2.823, 4.728, 19.424], [-1.204, 1.878, 19.454], [-2.56, 9.48, 19.426], [-6.566, 6.633, 19.447], [0.153, 5.688, 19.437], [4.165, 8.527, 19.442], [-1.921, 7.058, 20.82], [2.074, 9.869, 20.85], [-0.516, 10.846, 20.869], [-4.531, 8.044, 20.847], [0.801, 3.349, 20.775], [4.789, 6.192, 20.847], [2.141, 7.108, 20.92], [-1.865, 4.3, 20.81]]}, "structure_relaxed_in_r2scan": {"lattice_angstrom": [[8.029, 5.667, 0.0], [-8.029, 5.667, 0.0], [-3.625, -2.673, 38.851]], "species": ["Pt", "Pt", "Pt", "Pt", "Pt", "Pt", "Pt", "Pt", "Ta", "Ta", "Ta", "Pt", "Pt", "Ta", "Pt", "Pt", "Al", "Al", "Pt", "Pt", "Pt", "Pt", "Pt", "Pt", "Pt", "Al", "Pt", "Al", "Al", "As", "Al", "As", "As", "As", "As", "As", "Ga", "Ga", "As", "As", "Ga", "Ga", "Al", "Al", "Al", "As", "Al", "As", "As", "As", "Ga", "As", "Ga", "As", "Ga", "As", "Ga", "As", "Al", "Al", "Al", "Al", "As", "As", "As", "As", "Ga", "As", "Ga", "As", "Ga", "As", "Ga", "As", "Al", "Al", "Al", "Al", "As", "As", "As", "As", "Ga", "As", "Ga", "As", "Ga", "As", "Ga", "As", "Al", "Al", "Al", "Al", "As", "As", "As", "As", "Ga", "As", "Ga", "As", "Ga", "As", "Ga", "As", "As", "As", "As", "As", "Al", "Al", "Al", "Al", "Ga", "Ga", "Ga", "Ga", "As", "As", "As", "As", "As", "As", "Al", "As", "As", "Al", "Al", "Al", "Al", "Pt", "Pt", "Pt", "Pt", "Pt", "Pt", "Pt", "Pt", "Pt", "Ta", "Ta", "Pt", "Pt", "Ta", "Pt", "Ta", "Pt", "Pt", "Pt", "Pt", "Pt", "Pt", "Pt", "Pt", "Pt", "Pt", "Pt", "Pt", "Ta", "Ta", "Ta", "Ta", "Pt", "Pt", "Pt", "Pt", "Pt", "Pt", "Pt", "Pt", "Pt", "Pt", "Ta", "Ta", "Pt", "Pt", "Ta", "Ta"], "cartesian_positions_angstrom": [[-6.955, 6.514, -16.69], [3.772, 8.368, -16.671], [-0.232, 5.548, -16.685], [2.434, 4.58, -16.661], [-2.948, 9.324, -16.658], [-0.294, 8.346, -16.664], [-1.623, 1.736, -16.646], [-4.274, 5.51, -16.565], [1.67, 9.727, -15.4], [4.354, 5.987, -15.402], [0.485, 3.266, -15.327], [-0.95, 10.698, -15.312], [1.79, 6.976, -15.32], [-2.188, 6.899, -15.294], [-4.901, 7.898, -15.222], [-2.115, 4.093, -15.216], [-1.379, 1.563, -14.111], [-4.605, 5.686, -14.038], [-6.994, 6.507, -13.957], [-2.882, 9.218, -13.911], [3.611, 8.533, -13.887], [-0.143, 8.457, -13.81], [2.443, 4.636, -13.801], [-0.216, 5.573, -13.783], [4.782, 6.18, -12.865], [1.763, 6.986, -12.758], [-2.808, 5.186, -12.574], [1.539, 2.634, -12.369], [-1.902, 7.509, -12.368], [0.701, 10.31, -12.377], [-2.555, 2.698, -11.904], [3.894, 3.929, -11.845], [-0.426, 4.15, -11.782], [-4.888, 3.927, -11.682], [1.926, 6.974, -10.174], [-6.031, 7.188, -10.135], [-3.93, 5.834, -10.123], [0.055, 11.344, -10.105], [5.975, 6.998, -9.942], [-1.914, 7.21, -9.945], [3.95, 5.611, -9.965], [-0.069, 5.604, -9.852], [2.011, 8.466, -8.128], [1.996, 2.799, -8.039], [-2.068, 2.843, -7.998], [-4.038, 4.297, -8.109], [-1.988, 8.591, -7.962], [0.038, 9.937, -8.066], [3.982, 4.218, -7.967], [-0.022, 4.169, -7.924], [-4.015, 5.667, -6.022], [2.007, 7.089, -6.022], [8.029, 5.667, -6.022], [-2.007, 7.089, -6.022], [0.0, 5.667, -6.022], [-2.007, 1.422, -6.022], [4.015, 5.667, -6.022], [2.007, 1.422, -6.022], [2.007, 8.5, -4.015], [-2.007, 8.5, -4.015], [-2.007, 2.833, -4.015], [2.007, 2.833, -4.015], [-4.015, 4.245, -4.015], [0.0, 9.911, -4.015], [0.0, 4.245, -4.015], [4.015, 4.245, -4.015], [-4.015, 5.667, -2.007], [2.007, 7.089, -2.007], [8.029, 5.667, -2.007], [-2.007, 7.089, -2.007], [0.0, 5.667, -2.007], [-2.007, 1.422, -2.007], [4.015, 5.667, -2.007], [2.007, 1.422, -2.007], [2.007, 8.5, 0.0], [-2.007, 8.5, 0.0], [-2.007, 2.833, 0.0], [2.007, 2.833, 0.0], [-4.015, 4.245, 0.0], [0.0, 9.911, 0.0], [0.0, 4.245, 0.0], [4.015, 4.245, 0.0], [-4.015, 5.667, 2.007], [2.007, 7.089, 2.007], [8.029, 5.667, 2.007], [-2.007, 7.089, 2.007], [0.0, 5.667, 2.007], [-2.007, 1.422, 2.007], [4.015, 5.667, 2.007], [2.007, 1.422, 2.007], [2.007, 8.5, 4.015], [-2.007, 8.5, 4.015], [-2.007, 2.833, 4.015], [2.007, 2.833, 4.015], [-4.015, 4.245, 4.015], [0.0, 9.911, 4.015], [0.0, 4.245, 4.015], [4.015, 4.245, 4.015], [-4.015, 5.667, 6.022], [2.007, 7.089, 6.022], [8.029, 5.667, 6.022], [-2.007, 7.089, 6.022], [0.0, 5.667, 6.022], [-2.007, 1.422, 6.022], [4.015, 5.667, 6.022], [2.007, 1.422, 6.022], [-0.001, 4.214, 7.945], [4.02, 4.22, 7.983], [-4.032, 4.248, 8.029], [-0.003, 9.908, 8.08], [-2.018, 2.849, 7.993], [2.005, 2.832, 8.024], [2.001, 8.499, 8.073], [-2.009, 8.472, 8.115], [-0.027, 5.696, 9.85], [3.992, 5.677, 9.935], [-4.063, 5.745, 9.974], [0.092, 11.372, 10.072], [6.025, 7.055, 9.96], [1.991, 7.074, 10.102], [-6.026, 7.239, 10.107], [-2.012, 7.079, 10.188], [4.116, 3.951, 11.745], [-0.136, 4.334, 11.824], [-2.017, 2.829, 11.934], [-4.752, 4.499, 12.073], [0.724, 10.418, 12.38], [1.738, 2.834, 12.359], [1.946, 7.38, 12.584], [-1.879, 7.177, 12.751], [4.907, 6.076, 12.92], [4.157, 8.418, 13.626], [0.066, 8.531, 13.802], [2.807, 4.712, 13.84], [0.119, 5.722, 13.834], [-2.574, 9.435, 13.873], [-3.829, 5.75, 13.889], [-6.59, 6.625, 13.89], [-1.198, 1.762, 13.953], [0.744, 3.334, 15.184], [-1.858, 4.282, 15.26], [-4.551, 8.007, 15.27], [-1.922, 7.053, 15.313], [2.09, 9.86, 15.293], [-0.489, 10.819, 15.309], [4.751, 6.212, 15.382], [2.127, 7.13, 15.366], [4.187, 8.552, 16.603], [0.161, 5.677, 16.602], [2.786, 4.696, 16.62], [-2.545, 9.489, 16.642], [0.102, 8.5, 16.692], [-6.555, 6.638, 16.67], [-3.895, 5.678, 16.685], [-1.182, 1.89, 16.695], [2.21, 7.147, 18.039], [-1.815, 4.318, 18.013], [-0.525, 10.842, 18.039], [-4.543, 8.026, 18.016], [0.776, 3.327, 17.96], [4.792, 6.168, 18.046], [-1.878, 7.068, 18.025], [2.136, 9.899, 17.996], [0.112, 8.52, 19.45], [-3.907, 5.681, 19.409], [2.833, 4.734, 19.42], [-1.198, 1.876, 19.445], [-2.561, 9.493, 19.402], [-6.566, 6.638, 19.421], [0.153, 5.69, 19.409], [4.165, 8.528, 19.421], [-1.941, 7.055, 20.793], [2.055, 9.884, 20.832], [-0.514, 10.86, 20.862], [-4.528, 8.045, 20.839], [0.803, 3.358, 20.741], [4.786, 6.202, 20.831], [2.135, 7.142, 20.866], [-1.871, 4.323, 20.791]]}}, {"contact_face": "(001)", "contact_strains_percent": [2.6, 1.8], "area_angstrom2": 113.8, "formula": "Al35As65Ga30Pt97Ta32", "electron_barrier_eV": 0.78, "hole_barrier_eV": 0.96, "interface_energy_J_per_m2": 1.05, "rough_electron_barriers_at_the_semiconductors_upper_and_lower_faces_from_the_field_in_its_middle_eV": [0.73, 0.83], "k_mesh": [6, 2, 1], "largest_force_eV_per_angstrom": 0.105, "relaxation_settled": true, "thickest_mixed_layer_angstrom": 0.3, "contact_atoms": 129, "contact_atoms_over_3.6_angstrom_from_the_semiconductors": 96, "structure_from_the_learned_potential": {"lattice_angstrom": [[0.0, 5.667, 0.0], [-20.073, 0.0, 0.0], [8.172, 2.759, 44.274]], "species": ["Ta", "Pt", "Ta", "Pt", "Pt", "Ta", "Pt", "Ta", "Pt", "Pt", "Pt", "Pt", "Pt", "Pt", "Pt", "Pt", "Ta", "Ta", "Ta", "Ta", "Pt", "Pt", "Pt", "Pt", "Pt", "Pt", "Pt", "Pt", "Pt", "Pt", "Pt", "Pt", "Al", "Al", "Al", "As", "As", "As", "Al", "Al", "As", "As", "As", "As", "As", "Ga", "As", "Ga", "As", "Ga", "Ga", "Ga", "Al", "Al", "Al", "Al", "Al", "As", "As", "As", "As", "As", "Ga", "As", "Ga", "As", "Ga", "As", "Ga", "As", "Ga", "As", "Al", "Al", "Al", "Al", "Al", "As", "As", "As", "As", "As", "Ga", "As", "Ga", "As", "Ga", "As", "Ga", "As", "Ga", "As", "Al", "Al", "Al", "Al", "Al", "As", "As", "As", "As", "As", "Ga", "As", "Ga", "As", "Ga", "As", "Ga", "As", "Ga", "As", "Al", "Al", "Al", "Al", "Al", "As", "As", "As", "As", "As", "Ga", "As", "Ga", "As", "Ga", "As", "Ga", "As", "Ga", "As", "As", "As", "As", "As", "As", "Al", "Al", "Al", "Al", "Al", "Ga", "Ga", "Ga", "As", "Ga", "As", "Ga", "As", "As", "As", "As", "As", "Pt", "Al", "As", "Al", "As", "As", "Al", "Al", "Al", "Pt", "Pt", "Pt", "Pt", "Pt", "Pt", "Pt", "Pt", "Pt", "Pt", "Pt", "Pt", "Ta", "Ta", "Ta", "Ta", "Pt", "Pt", "Pt", "Pt", "Pt", "Pt", "Pt", "Pt", "Ta", "Pt", "Ta", "Pt", "Pt", "Ta", "Pt", "Ta", "Pt", "Pt", "Pt", "Pt", "Ta", "Ta", "Ta", "Ta", "Pt", "Pt", "Pt", "Pt", "Pt", "Pt", "Pt", "Pt", "Pt", "Pt", "Pt", "Pt", "Ta", "Ta", "Ta", "Ta", "Pt", "Pt", "Pt", "Pt", "Pt", "Pt", "Pt", "Pt", "Pt", "Pt", "Pt", "Pt", "Pt", "Pt", "Pt", "Pt", "Ta", "Ta", "Ta", "Ta", "Pt", "Pt", "Pt", "Pt", "Pt", "Pt", "Pt", "Pt", "Pt", "Pt", "Pt", "Pt", "Ta", "Ta", "Ta", "Ta", "Pt", "Pt", "Pt", "Pt"], "cartesian_positions_angstrom": [[-0.345, 2.818, -16.479], [-10.317, 5.592, -16.532], [-5.337, 2.798, -16.459], [-5.284, 5.608, -16.504], [-0.212, 5.66, -16.485], [-10.339, 2.777, -16.467], [-12.859, 1.378, -16.502], [-15.357, 2.816, -16.419], [-7.862, 1.406, -16.496], [-2.847, 1.422, -16.472], [-15.342, 5.665, -16.449], [-7.886, 4.213, -16.486], [-12.878, 4.225, -16.464], [-17.834, 1.454, -16.431], [-2.852, 4.212, -16.406], [-17.874, 4.232, -16.397], [-8.734, 5.671, -14.331], [-3.754, 5.691, -14.295], [-13.716, 5.668, -14.277], [-18.761, 5.683, -14.268], [-6.189, 1.355, -14.224], [-11.182, 1.334, -14.228], [-1.201, 4.268, -14.214], [-13.659, 2.76, -14.238], [-6.2, 4.268, -14.235], [-1.18, 1.354, -14.189], [-11.1, 4.278, -14.195], [-18.772, 2.739, -14.164], [-16.203, 4.345, -14.132], [-8.686, 2.697, -14.125], [-3.742, 2.68, -14.044], [-16.166, 1.393, -13.981], [-10.384, 2.68, -12.332], [-5.702, 2.772, -12.238], [-1.813, 2.733, -12.218], [-19.727, 4.282, -12.217], [-7.885, 4.338, -12.227], [-12.606, 4.37, -12.19], [-17.607, 2.336, -12.087], [-14.644, 2.381, -12.089], [-3.725, 4.379, -11.989], [-16.151, 4.233, -11.682], [-10.094, 1.469, -10.169], [-5.989, 1.48, -10.13], [-1.918, 1.43, -10.101], [-8.03, 5.742, -10.123], [-14.063, 1.38, -9.958], [-12.072, 5.649, -10.06], [-18.08, 1.357, -9.932], [-20.048, 5.612, -10.014], [-3.978, 5.751, -9.951], [-16.062, 5.695, -9.774], [-10.028, 2.818, -8.069], [-6.035, 2.847, -8.057], [-2.004, 2.806, -8.046], [-14.017, 2.84, -8.005], [-18.095, 2.834, -7.996], [-8.039, 4.279, -8.101], [-12.019, 4.24, -8.047], [-4.006, 4.236, -8.028], [-0.021, 4.217, -8.02], [-16.058, 4.164, -7.928], [-16.059, 0.0, -6.022], [-18.066, 1.422, -6.022], [-12.044, 0.0, -6.022], [-14.051, 1.422, -6.022], [-8.029, 0.0, -6.022], [-10.037, 1.422, -6.022], [-4.015, 0.0, -6.022], [-6.022, 1.422, -6.022], [0.0, 0.0, -6.022], [-2.007, 1.422, -6.022], [-18.066, 2.833, -4.015], [-14.051, 2.833, -4.015], [-10.037, 2.833, -4.015], [-6.022, 2.833, -4.015], [-2.007, 2.833, -4.015], [-16.059, 4.245, -4.015], [-12.044, 4.245, -4.015], [-8.029, 4.245, -4.015], [-4.015, 4.245, -4.015], [0.0, 4.245, -4.015], [-16.059, 0.0, -2.007], [-18.066, 1.422, -2.007], [-12.044, 0.0, -2.007], [-14.051, 1.422, -2.007], [-8.029, 0.0, -2.007], [-10.037, 1.422, -2.007], [-4.015, 0.0, -2.007], [-6.022, 1.422, -2.007], [0.0, 0.0, -2.007], [-2.007, 1.422, -2.007], [-18.066, 2.833, 0.0], [-14.051, 2.833, 0.0], [-10.037, 2.833, 0.0], [-6.022, 2.833, 0.0], [-2.007, 2.833, 0.0], [-16.059, 4.245, 0.0], [-12.044, 4.245, 0.0], [-8.029, 4.245, 0.0], [-4.015, 4.245, 0.0], [0.0, 4.245, 0.0], [-16.059, 0.0, 2.007], [-18.066, 1.422, 2.007], [-12.044, 0.0, 2.007], [-14.051, 1.422, 2.007], [-8.029, 0.0, 2.007], [-10.037, 1.422, 2.007], [-4.015, 0.0, 2.007], [-6.022, 1.422, 2.007], [0.0, 0.0, 2.007], [-2.007, 1.422, 2.007], [-18.066, 2.833, 4.015], [-14.051, 2.833, 4.015], [-10.037, 2.833, 4.015], [-6.022, 2.833, 4.015], [-2.007, 2.833, 4.015], [-16.059, 4.245, 4.015], [-12.044, 4.245, 4.015], [-8.029, 4.245, 4.015], [-4.015, 4.245, 4.015], [0.0, 4.245, 4.015], [-16.059, 0.0, 6.022], [-18.066, 1.422, 6.022], [-12.044, 0.0, 6.022], [-14.051, 1.422, 6.022], [-8.029, 0.0, 6.022], [-10.037, 1.422, 6.022], [-4.015, 0.0, 6.022], [-6.022, 1.422, 6.022], [0.0, 0.0, 6.022], [-2.007, 1.422, 6.022], [-8.065, 4.169, 7.942], [-3.988, 4.188, 8.0], [-20.041, 4.239, 8.013], [-12.083, 4.239, 8.054], [-16.055, 4.276, 8.105], [-6.024, 2.861, 7.99], [-1.957, 2.838, 8.003], [-10.1, 2.818, 8.02], [-18.035, 2.823, 8.064], [-14.073, 2.813, 8.075], [-3.949, 5.74, 9.822], [-8.088, 5.646, 9.834], [-20.055, 5.702, 9.959], [-6.07, 1.356, 9.924], [-12.061, 5.64, 10.076], [-10.06, 1.369, 9.992], [-16.066, 5.714, 10.145], [-1.976, 1.48, 10.039], [-18.089, 1.469, 10.154], [-14.026, 1.458, 10.179], [-7.994, 4.194, 11.742], [-0.342, 4.367, 12.005], [-4.521, 1.054, 12.081], [-9.659, 2.467, 12.129], [-11.612, 4.332, 12.184], [-6.75, 2.192, 12.208], [-4.387, 4.108, 12.235], [-16.269, 4.306, 12.258], [-2.202, 2.644, 12.251], [-18.454, 2.728, 12.279], [-13.79, 2.64, 12.364], [-0.36, 2.648, 14.071], [-8.108, 1.323, 14.078], [-15.509, 2.643, 14.152], [-8.025, 4.28, 14.199], [-13.078, 4.212, 14.248], [-2.878, 1.237, 14.208], [-5.45, 2.76, 14.242], [-17.978, 4.216, 14.275], [-13.029, 1.275, 14.277], [-18.01, 1.302, 14.272], [-2.93, 4.156, 14.282], [-10.552, 2.69, 14.343], [-10.524, 5.587, 14.338], [-0.373, 5.624, 14.339], [-5.506, 5.6, 14.348], [-15.462, 5.621, 14.382], [-1.275, 4.147, 16.457], [-6.374, 1.358, 16.477], [-6.371, 4.136, 16.495], [-1.306, 1.364, 16.498], [-16.327, 4.148, 16.533], [-11.347, 4.152, 16.537], [-8.892, 5.594, 16.517], [-16.344, 1.346, 16.541], [-8.862, 2.745, 16.503], [-3.934, 5.592, 16.525], [-13.874, 2.718, 16.518], [-11.37, 1.302, 16.575], [-18.931, 5.553, 16.549], [-18.865, 2.742, 16.508], [-13.901, 5.526, 16.583], [-3.797, 2.742, 16.55], [-10.42, 2.737, 18.776], [-15.44, 2.73, 18.786], [-0.393, 2.745, 18.741], [-5.41, 2.746, 18.749], [-10.489, 5.564, 18.8], [-15.515, 5.562, 18.802], [-0.467, 5.579, 18.764], [-5.501, 5.583, 18.766], [-13.016, 1.293, 18.809], [-18.023, 1.304, 18.778], [-2.97, 1.316, 18.772], [-7.988, 1.314, 18.775], [-12.993, 4.133, 18.818], [-18.015, 4.142, 18.79], [-2.963, 4.165, 18.759], [-7.991, 4.166, 18.782], [-13.861, 5.561, 21.034], [-18.885, 5.564, 21.001], [-3.834, 5.568, 20.996], [-8.841, 5.578, 21.02], [-13.878, 2.729, 21.043], [-18.902, 2.728, 21.014], [-3.853, 2.741, 21.01], [-8.862, 2.742, 21.028], [-11.36, 1.316, 21.059], [-16.384, 1.31, 21.055], [-1.326, 1.315, 21.029], [-6.346, 1.326, 21.04], [-11.354, 4.151, 21.069], [-16.379, 4.145, 21.057], [-1.327, 4.149, 21.029], [-6.346, 4.158, 21.046], [-14.718, 4.151, 23.297], [-19.734, 4.142, 23.267], [-4.684, 4.149, 23.278], [-9.695, 4.162, 23.298], [-14.716, 1.32, 23.292], [-19.74, 1.31, 23.266], [-4.69, 1.316, 23.269], [-9.697, 1.327, 23.293], [-12.194, 5.576, 23.324], [-17.219, 5.56, 23.307], [-2.17, 5.557, 23.286], [-7.183, 5.575, 23.314], [-12.212, 2.737, 23.336], [-17.238, 2.73, 23.317], [-2.188, 2.726, 23.294], [-7.206, 2.742, 23.319], [-13.084, 1.329, 25.564], [-18.106, 1.301, 25.53], [-3.055, 1.292, 25.516], [-8.059, 1.322, 25.564], [-13.075, 4.15, 25.557], [-18.094, 4.128, 25.543], [-3.036, 4.119, 25.526], [-8.055, 4.142, 25.563], [-15.577, 2.743, 25.557], [-0.529, 2.725, 25.522], [-5.559, 2.729, 25.544], [-10.537, 2.757, 25.571], [-15.658, 5.586, 25.572], [-0.609, 5.556, 25.537], [-5.63, 5.57, 25.566], [-10.637, 5.59, 25.589]]}, "structure_relaxed_in_r2scan": {"lattice_angstrom": [[0.0, 5.667, 0.0], [-20.073, 0.0, 0.0], [8.184, 2.785, 44.202]], "species": ["Ta", "Pt", "Ta", "Pt", "Pt", "Ta", "Pt", "Ta", "Pt", "Pt", "Pt", "Pt", "Pt", "Pt", "Pt", "Pt", "Ta", "Ta", "Ta", "Ta", "Pt", "Pt", "Pt", "Pt", "Pt", "Pt", "Pt", "Pt", "Pt", "Pt", "Pt", "Pt", "Al", "Al", "Al", "As", "As", "As", "Al", "Al", "As", "As", "As", "As", "As", "Ga", "As", "Ga", "As", "Ga", "Ga", "Ga", "Al", "Al", "Al", "Al", "Al", "As", "As", "As", "As", "As", "Ga", "As", "Ga", "As", "Ga", "As", "Ga", "As", "Ga", "As", "Al", "Al", "Al", "Al", "Al", "As", "As", "As", "As", "As", "Ga", "As", "Ga", "As", "Ga", "As", "Ga", "As", "Ga", "As", "Al", "Al", "Al", "Al", "Al", "As", "As", "As", "As", "As", "Ga", "As", "Ga", "As", "Ga", "As", "Ga", "As", "Ga", "As", "Al", "Al", "Al", "Al", "Al", "As", "As", "As", "As", "As", "Ga", "As", "Ga", "As", "Ga", "As", "Ga", "As", "Ga", "As", "As", "As", "As", "As", "As", "Al", "Al", "Al", "Al", "Al", "Ga", "Ga", "Ga", "As", "Ga", "As", "Ga", "As", "As", "As", "As", "As", "Pt", "Al", "As", "Al", "As", "As", "Al", "Al", "Al", "Pt", "Pt", "Pt", "Pt", "Pt", "Pt", "Pt", "Pt", "Pt", "Pt", "Pt", "Pt", "Ta", "Ta", "Ta", "Ta", "Pt", "Pt", "Pt", "Pt", "Pt", "Pt", "Pt", "Pt", "Ta", "Pt", "Ta", "Pt", "Pt", "Ta", "Pt", "Ta", "Pt", "Pt", "Pt", "Pt", "Ta", "Ta", "Ta", "Ta", "Pt", "Pt", "Pt", "Pt", "Pt", "Pt", "Pt", "Pt", "Pt", "Pt", "Pt", "Pt", "Ta", "Ta", "Ta", "Ta", "Pt", "Pt", "Pt", "Pt", "Pt", "Pt", "Pt", "Pt", "Pt", "Pt", "Pt", "Pt", "Pt", "Pt", "Pt", "Pt", "Ta", "Ta", "Ta", "Ta", "Pt", "Pt", "Pt", "Pt", "Pt", "Pt", "Pt", "Pt", "Pt", "Pt", "Pt", "Pt", "Ta", "Ta", "Ta", "Ta", "Pt", "Pt", "Pt", "Pt"], "cartesian_positions_angstrom": [[-0.363, 2.805, -16.437], [-10.307, 5.586, -16.545], [-5.342, 2.764, -16.425], [-5.278, 5.606, -16.503], [-0.213, 5.636, -16.469], [-10.331, 2.766, -16.436], [-12.88, 1.354, -16.514], [-15.361, 2.793, -16.397], [-7.892, 1.39, -16.477], [-2.884, 1.406, -16.486], [-15.341, 5.653, -16.43], [-7.898, 4.188, -16.438], [-12.88, 4.205, -16.436], [-17.848, 1.445, -16.413], [-2.876, 4.194, -16.4], [-17.894, 4.217, -16.368], [-8.778, 5.664, -14.328], [-3.755, 5.665, -14.311], [-13.733, 5.642, -14.283], [-18.774, 5.689, -14.286], [-6.208, 1.355, -14.212], [-11.196, 1.309, -14.251], [-1.217, 4.237, -14.198], [-13.677, 2.733, -14.282], [-6.185, 4.259, -14.241], [-1.223, 1.328, -14.214], [-11.125, 4.241, -14.212], [-18.829, 2.719, -14.154], [-16.167, 4.336, -14.114], [-8.736, 2.655, -14.062], [-3.776, 2.651, -14.057], [-16.155, 1.399, -13.982], [-10.542, 2.638, -12.327], [-5.746, 2.758, -12.23], [-1.797, 2.732, -12.236], [-19.679, 4.329, -12.227], [-7.848, 4.365, -12.243], [-12.581, 4.382, -12.114], [-17.59, 2.36, -12.102], [-14.552, 2.513, -12.065], [-3.737, 4.304, -11.948], [-16.171, 4.223, -11.628], [-10.088, 1.495, -10.159], [-5.984, 1.49, -10.115], [-1.902, 1.43, -10.114], [-8.021, 5.753, -10.14], [-14.06, 1.405, -9.95], [-12.067, 5.676, -10.054], [-18.077, 1.367, -9.944], [-20.037, 5.61, -10.013], [-3.976, 5.749, -9.974], [-16.053, 5.722, -9.776], [-10.029, 2.836, -8.067], [-6.03, 2.86, -8.061], [-1.994, 2.806, -8.06], [-14.018, 2.856, -8.008], [-18.084, 2.836, -8.008], [-8.038, 4.296, -8.097], [-12.018, 4.261, -8.035], [-3.996, 4.247, -8.028], [-0.01, 4.221, -8.012], [-16.057, 4.187, -7.928], [-16.059, 0.0, -6.022], [-18.066, 1.422, -6.022], [-12.044, 0.0, -6.022], [-14.051, 1.422, -6.022], [-8.029, 0.0, -6.022], [-10.037, 1.422, -6.022], [-4.015, 0.0, -6.022], [-6.022, 1.422, -6.022], [0.0, 0.0, -6.022], [-2.007, 1.422, -6.022], [-18.066, 2.833, -4.015], [-14.051, 2.833, -4.015], [-10.037, 2.833, -4.015], [-6.022, 2.833, -4.015], [-2.007, 2.833, -4.015], [-16.059, 4.245, -4.015], [-12.044, 4.245, -4.015], [-8.029, 4.245, -4.015], [-4.015, 4.245, -4.015], [0.0, 4.245, -4.015], [-16.059, 0.0, -2.007], [-18.066, 1.422, -2.007], [-12.044, 0.0, -2.007], [-14.051, 1.422, -2.007], [-8.029, 0.0, -2.007], [-10.037, 1.422, -2.007], [-4.015, 0.0, -2.007], [-6.022, 1.422, -2.007], [0.0, 0.0, -2.007], [-2.007, 1.422, -2.007], [-18.066, 2.833, 0.0], [-14.051, 2.833, 0.0], [-10.037, 2.833, 0.0], [-6.022, 2.833, 0.0], [-2.007, 2.833, 0.0], [-16.059, 4.245, 0.0], [-12.044, 4.245, 0.0], [-8.029, 4.245, 0.0], [-4.015, 4.245, 0.0], [0.0, 4.245, 0.0], [-16.059, 0.0, 2.007], [-18.066, 1.422, 2.007], [-12.044, 0.0, 2.007], [-14.051, 1.422, 2.007], [-8.029, 0.0, 2.007], [-10.037, 1.422, 2.007], [-4.015, 0.0, 2.007], [-6.022, 1.422, 2.007], [0.0, 0.0, 2.007], [-2.007, 1.422, 2.007], [-18.066, 2.833, 4.015], [-14.051, 2.833, 4.015], [-10.037, 2.833, 4.015], [-6.022, 2.833, 4.015], [-2.007, 2.833, 4.015], [-16.059, 4.245, 4.015], [-12.044, 4.245, 4.015], [-8.029, 4.245, 4.015], [-4.015, 4.245, 4.015], [0.0, 4.245, 4.015], [-16.059, 0.0, 6.022], [-18.066, 1.422, 6.022], [-12.044, 0.0, 6.022], [-14.051, 1.422, 6.022], [-8.029, 0.0, 6.022], [-10.037, 1.422, 6.022], [-4.015, 0.0, 6.022], [-6.022, 1.422, 6.022], [0.0, 0.0, 6.022], [-2.007, 1.422, 6.022], [-8.068, 4.186, 7.937], [-3.999, 4.202, 8.002], [-20.053, 4.253, 8.011], [-12.083, 4.256, 8.045], [-16.058, 4.296, 8.107], [-6.033, 2.86, 8.01], [-1.968, 2.839, 8.028], [-10.096, 2.828, 8.03], [-18.044, 2.836, 8.073], [-14.076, 2.83, 8.079], [-3.973, 5.743, 9.844], [-8.091, 5.654, 9.84], [-20.071, 5.704, 9.981], [-6.088, 1.362, 9.934], [-12.074, 5.669, 10.07], [-10.066, 1.386, 9.994], [-16.087, 5.726, 10.177], [-2.001, 1.477, 10.056], [-18.106, 1.487, 10.149], [-14.042, 1.492, 10.18], [-7.99, 4.171, 11.712], [-0.349, 4.315, 11.973], [-4.549, 1.004, 12.126], [-9.748, 2.587, 12.107], [-11.654, 4.384, 12.146], [-6.764, 2.192, 12.222], [-4.398, 4.129, 12.248], [-16.323, 4.342, 12.29], [-2.242, 2.683, 12.259], [-18.429, 2.738, 12.284], [-13.655, 2.605, 12.381], [-0.326, 2.622, 14.098], [-8.114, 1.322, 14.115], [-15.463, 2.61, 14.112], [-8.044, 4.273, 14.208], [-13.067, 4.184, 14.288], [-2.847, 1.234, 14.259], [-5.392, 2.752, 14.222], [-18.001, 4.199, 14.324], [-13.014, 1.26, 14.31], [-17.989, 1.304, 14.272], [-2.917, 4.157, 14.3], [-10.532, 2.678, 14.368], [-10.5, 5.577, 14.364], [-0.354, 5.619, 14.364], [-5.485, 5.586, 14.386], [-15.434, 5.619, 14.4], [-1.246, 4.141, 16.467], [-6.356, 1.343, 16.478], [-6.339, 4.12, 16.48], [-1.274, 1.352, 16.531], [-16.305, 4.137, 16.515], [-11.337, 4.137, 16.523], [-8.885, 5.586, 16.523], [-16.323, 1.338, 16.546], [-8.853, 2.728, 16.499], [-3.94, 5.577, 16.539], [-13.891, 2.706, 16.503], [-11.341, 1.288, 16.593], [-18.938, 5.566, 16.575], [-18.87, 2.708, 16.492], [-13.903, 5.54, 16.615], [-3.775, 2.729, 16.517], [-10.386, 2.738, 18.766], [-15.416, 2.735, 18.779], [-0.359, 2.742, 18.744], [-5.375, 2.739, 18.729], [-10.48, 5.536, 18.79], [-15.51, 5.538, 18.796], [-0.461, 5.555, 18.772], [-5.49, 5.573, 18.766], [-13.013, 1.281, 18.801], [-18.008, 1.281, 18.77], [-2.966, 1.306, 18.754], [-7.986, 1.302, 18.765], [-12.98, 4.123, 18.798], [-17.998, 4.131, 18.765], [-2.953, 4.163, 18.729], [-7.977, 4.169, 18.759], [-13.855, 5.547, 21.008], [-18.877, 5.548, 20.978], [-3.828, 5.556, 20.965], [-8.838, 5.568, 20.999], [-13.889, 2.726, 21.01], [-18.91, 2.725, 20.984], [-3.858, 2.737, 20.978], [-8.871, 2.74, 21.003], [-11.362, 1.305, 21.038], [-16.388, 1.293, 21.04], [-1.33, 1.296, 21.014], [-6.354, 1.316, 21.021], [-11.355, 4.152, 21.062], [-16.381, 4.142, 21.052], [-1.337, 4.146, 21.021], [-6.349, 4.161, 21.028], [-14.707, 4.133, 23.269], [-19.723, 4.126, 23.237], [-4.678, 4.139, 23.249], [-9.687, 4.15, 23.272], [-14.703, 1.318, 23.251], [-19.731, 1.307, 23.224], [-4.684, 1.32, 23.223], [-9.691, 1.33, 23.258], [-12.176, 5.573, 23.31], [-17.206, 5.561, 23.289], [-2.152, 5.556, 23.272], [-7.166, 5.572, 23.293], [-12.21, 2.727, 23.319], [-17.235, 2.719, 23.299], [-2.182, 2.717, 23.276], [-7.203, 2.737, 23.295], [-13.09, 1.337, 25.541], [-18.115, 1.297, 25.508], [-3.059, 1.29, 25.482], [-8.064, 1.33, 25.536], [-13.067, 4.144, 25.525], [-18.101, 4.113, 25.509], [-3.028, 4.113, 25.484], [-8.052, 4.132, 25.528], [-15.576, 2.724, 25.502], [-0.522, 2.703, 25.481], [-5.564, 2.704, 25.502], [-10.543, 2.743, 25.529], [-15.681, 5.59, 25.519], [-0.623, 5.57, 25.498], [-5.656, 5.582, 25.524], [-10.659, 5.597, 25.557]]}}], "notes_on_the_results": {"notes": ["in 1 of its 2 cells the two crystals have mixed, so the interface isn't abrupt: the barrier there is that of the mixed layer found, and not of the contact's own crystal and face, and the interface energy includes the heat of that reaction, as far as this thin cell and short search let it go", "the search could add or remove atoms at the chemical potentials given, as if from a reservoir, and the interface energy includes what that gained; had the two crystals been their only source, with pure elements left over or the alloy's proportions shifted, the same cells would give 1.19 J/m², or less if those elements reacted in turn"]}, "run_times": ["structure search with the learned potential PET-MAD, 2 runs (179 to 259 atoms): 815 to 879 s each on 16 vCPUs (AMD EPYC, Intel Xeon).", "r²SCAN relaxation in our DFT code (179 atoms): 369 s on 16 vCPUs (AMD EPYC).", "r²SCAN single point in our DFT code (179 atoms): 891 s on 60 vCPUs (AMD EPYC).", "r²SCAN relaxation in our DFT code (259 atoms): 299 s on 60 vCPUs (AMD EPYC).", "r²SCAN single point in our DFT code (259 atoms): 394 s on 60 vCPUs (AMD EPYC)."]}